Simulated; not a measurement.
{"formula": "Al2BiSb", "space_group": "I-42d", "property": "orbital make-up of the electronic states", "method": {"name": "r²SCAN+rVV10, with Löwdin's projections of the states", "program": "our DFT code", "known_error": "In our tests on 61 crystals, our DFT code and VASP agreed within 0.05 eV on a centre and 1 point on a share nine times in ten, but another choice of orbitals often changes a share by 10 to 60% of itself, and typically moves a centre by 0.1 eV, or by 0.3 for an early metal's d and 0.7 for a metal's p."}, "notes": ["Our DFT code projects the states on free atoms' orbitals, made orthogonal by Löwdin's method, and our own script averages over energy, so counts and shares are approximate.", "A shell's centre is the mean energy of the middle 80% of its filled states, over all its element's atoms, and its marks are the means around their 10% and 90% points. Its count includes its share of the bonds, so a formally empty shell has one too.", "Energies are from the valence-band top, and states are counted down to −17 eV. A shell may have gaps between its marks, so its centre is a mean and needn't be a level. Weight in a distant band can pull a mark far out, and the centre too.", "The shares of the highest filled and the lowest empty state are means over any states that are degenerate with them. Those within 0.3 eV can differ, since a flatter band nearby can outweigh that state.", "These states are calculated without spin–orbit coupling, which would split Bi 6p and Sb 5p, and could mix or swap the make-up of the band edges.", "The remaining notes are on the crystal's structure and ground state.", "The ground state's two gaps alone don't show whether spin–orbit coupling has inverted the bands.", "Without spin–orbit coupling, the gap in r²SCAN+rVV10 of a compound of Pb, Bi or Po can be far wider than the real one, as it is in PbTe and Bi₂Te₃.", "With spin–orbit coupling a gap in r²SCAN+rVV10 is usually too narrow, unless the bands are inverted, so it needn't be nearer the real one than the gap without."], "caution": "Some of these results are doubtful; see the notes after them.", "values": {"filled_shells": {"Al 3p": {"electrons_per_atom": 1.9, "centre_eV": null, "lower_mark_eV": null, "upper_mark_eV": -1.1}, "Bi 6s": {"electrons_per_atom": 1.5, "centre_eV": -10.99, "lower_mark_eV": -11.5, "upper_mark_eV": -8.1}, "Bi 6p": {"electrons_per_atom": 3.5, "centre_eV": -2.44, "lower_mark_eV": -5.3, "upper_mark_eV": -0.8}, "Sb 5s": {"electrons_per_atom": 1.4, "centre_eV": -9.64, "lower_mark_eV": -10.2, "upper_mark_eV": -6.3}, "Sb 5p": {"electrons_per_atom": 3.6, "centre_eV": -2.8, "lower_mark_eV": -5.4, "upper_mark_eV": -1.0}}, "shares_within_0.3_eV_of_the_valence_band_top_percent": {"Bi 6p": 43, "Sb 5p": 37, "Al 3p": 18, "the rest": 2}, "shares_within_0.3_eV_of_the_conduction_band_bottom_percent": {"Al 3p": 48, "Bi 6s": 11, "Sb 5s": 8, "Sb 5p": 4, "Bi 6p": 3, "the rest": 26}, "shares_of_the_highest_filled_state_percent": {"Bi 6p": 45, "Sb 5p": 39, "Al 3p": 13, "the rest": 3}, "shares_of_the_lowest_empty_state_percent": {"Sb 5s": 18, "Bi 6s": 18, "Al 3p": 1, "the rest": 63}}, "structure": {"cell": {"a": 6.247, "c": 12.489}, "sites": [["Al", "8d", 0.2591, 0.25, 0.125], ["Bi", "4a", 0, 0, 0], ["Sb", "4b", 0, 0, 0.5]], "relaxed_in": "r²SCAN+rVV10", "starting_structure": "a calculated one from the Alexandria database"}, "ground_state": {"method": "r²SCAN+rVV10", "program": "our DFT code", "energy_above_hull_meV_per_atom": 14, "magnetic_order": "none"}, "notes_on_the_results": {"notes": ["Part of Al 3p lies far down, among the s bands, which pull its lower mark down to −10.4 eV, and can pull its centre too, which comes out at −3.59 eV, so neither is given as a value.", "The rest of the states lies in shells that aren't named, such as most elements' outer s, or in no orbital, as between the atoms. At the lowest empty state it is so large that the named shells are a poor description."]}, "run_times": {"this_property": ["Our DFT code, r²SCAN+rVV10 single point with density of states (8 atoms, 5×5×5 k-mesh, 10×10×10 k-mesh for the density of states): 21 s on 16 vCPUs (AMD EPYC)."]}}